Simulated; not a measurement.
{"formula": "RuIrP", "space_group": "F-43m", "property": "plasma frequency and Fermi velocity", "method": {"name": "r²SCAN", "program": "The DFT code and BoltzTraP2 26.3.1", "known_error": "In our tests on 28 metals, its plasma frequencies missed the measured ones by 13% in the median and were mostly too high, most of all in the magnets Fe and FeSn, at 1.7 and 2.6 times the measured."}, "notes": ["BoltzTraP2 interpolated the bands from 165 irreducible k-points. The sums over the Fermi surface are at 300 K, without spin–orbit coupling. The plasma frequency is Drude's, unscreened. All electrons are taken to have one mean free path λ, which isn't calculated. Correlations that make electrons heavier are left out."], "values": {"plasma_frequency_eV": 8.19, "rms_fermi_velocity_1e5_m_per_s": 6.72, "resistivity_times_mean_free_path_1e-16_ohm_m2": 5.39}, "structure": {"cell": {"a": 5.528}, "sites": [["Ru", "4a", 0, 0, 0], ["Ir", "4b", 0.5, 0.5, 0.5], ["P", "4c", 0.25, 0.25, 0.25]], "relaxed_in": "r²SCAN", "starting_structure": "a calculated one from the Alexandria database"}, "ground_state": {"method": "r²SCAN", "program": "dft", "energy_above_hull_meV_per_atom": 50, "magnetic_order": "none"}, "notes_on_the_results": {"notes": ["On their own k-mesh, these sums have 0.80 states per eV and atom at the Fermi level."]}, "run_times": {"this_property": ["r²SCAN single point with band energies, 3 runs (3 atoms, 1,024 k-points): from 7 s (bands at 72 k-points) to 11 s (bands at 320 k-points) on 4 vCPUs (AMD EPYC), summing to 25 s.", "BoltzTraP2, band interpolation and Boltzmann transport, 2 runs (3 atoms, 6 bands): 11 s (72 irreducible k-points) and 14 s (165 irreducible k-points) on 4 vCPUs (AMD EPYC).", "Together these used 3.3 vCPU-minutes."]}}